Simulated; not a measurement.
{"formula": "C12H18Al2Cl6S2", "space_group": "C2/c", "property": "point defect", "of": {"defect": "Se on Cl's site", "site": ["Cl", "8f", 0.0052, 0.2511, 0.3969]}, "method": {"name": "r²SCAN+rVV10 supercell at one k-point, searched from several starting structures in PBEsol, corrected for its size, and set against HSE06's band edges", "program": "VASP 6.6.1, with our DFT code for the band edges and the permittivity, and pydefect 0.10.1 for the correction", "known_error": "Twenty-four acceptors' levels were 0.26 eV from measured ones on average, and mostly too deep; formation energies were 0.5 eV off for Schottky and Frenkel pairs, nearly all in halides, and a like calculation of neutral oxygen vacancies was 0.8 eV off."}, "notes": ["Only the nearest neighbours are listed, so longer bonds may be left out.", "The remaining notes are on the crystal's structure and ground state.", "In a crystal of molecules, the gap in r²SCAN+rVV10 was typically 35 to 45% narrower than by G₀W₀ in our tests."], "caution": "Some of these results are doubtful; see the notes after them.", "structure": {"cell": {"a": 18.17, "b": 10.844, "c": 13.141, "beta": 127.4}, "sites": [["Al", "8f", 0.1364, 0.1983, 0.2145], ["C", "8f", 0.0261, 0.1825, 0.7267], ["C", "8f", 0.0281, 0.4059, 0.7307], ["C", "8f", 0.0481, 0.0659, 0.6894], ["C", "8f", 0.0541, 0.2946, 0.7086], ["C", "8f", 0.1721, 0.5109, 0.0601], ["C", "8f", 0.2415, 0.0659, 0.8824], ["H", "8f", 0.0116, 0.0043, 0.8645], ["H", "8f", 0.0505, 0.5077, 0.216], ["H", "8f", 0.0711, 0.0855, 0.6313], ["H", "8f", 0.0952, 0.2941, 0.674], ["H", "8f", 0.1137, 0.4485, 0.0235], ["H", "8f", 0.1783, 0.4296, 0.6319], ["H", "8f", 0.1562, 0.5674, 0.9805], ["H", "8f", 0.2485, 0.1299, 0.9518], ["H", "8f", 0.224, 0.1174, 0.7992], ["S", "8f", 0.1393, 0.0273, 0.3265], ["Cl", "8f", 0.0052, 0.2511, 0.3969], ["Cl", "8f", 0.1742, 0.1346, 0.099], ["Cl", "8f", 0.2298, 0.329, 0.3543]], "relaxed_in": "r²SCAN+rVV10", "starting_structure": "a measured one from the Crystallography Open Database"}, "values": {"stable_charges": null, "transition_levels": null, "formation_energy_with_fermi_level_at_valence_band_top_eV": null, "formation_energy_with_fermi_level_in_mid_gap_eV": null}, "ground_state": {"method": "r²SCAN+rVV10", "program": "our DFT code", "energy_above_hull_meV_per_atom": 57, "magnetic_order": "none"}, "notes_on_the_results": {"notes": ["Charges from +1 to −1 were calculated, in a supercell of 80 atoms whose images lie 10.6 Å apart. There, at one mean-value k-point, away from Γ, VASP relaxed twelve defect structures with PBEsol, and then, with r²SCAN+rVV10, the best at each charge that the defect held. A relaxation stops, often at its first step in the second functional, once it is predicted to gain under 4 meV more in the first or 8 meV in the second, and that gain is counted. One that runs out of steps may have up to 50 meV left. The size correction (after Kumagai and Oba) uses a static permittivity of 3.1 to 3.6 by axis. Of three sites it is on the one that is lowest at a charge of −1, by 0.09 and 0.15 eV in PBEsol. Its other charges were started only there, and on another site its levels may differ.", "The band edges are HSE06's, by our DFT code, 5.2 eV apart. Aligned by the mean electrostatic potential, HSE06's valence-band top lies 0.38 eV below r²SCAN+rVV10's, and its conduction-band bottom 0.38 eV above r²SCAN+rVV10's, whose gap is 4.44 eV with the supercell's settings. Unless it is said below, a deep level stays put while those edges move, so its depth changes by that edge's shift.", "The defect's levels aren't settled, since at a charge of +1 the whole cell rearranged.", "The study goes on without counting those runs of the defect, so none of the numbers below is settled. As the Fermi level rises through the gap, the defect's charge goes from +1 to 0, then −1. (+1/0) lies 0.54 eV above the valence-band top and 4.66 eV below the conduction-band bottom. (0/−1) lies 2.62 eV above the valence-band top and 2.57 eV below the conduction-band bottom.", "At a charge of −1, it has 1 Al at 2.21 Å, where Cl had 1 Al at 2.12 Å, and lies 0.4 Å off the site. At a charge of 0, with one unpaired electron and 82% of the atoms' spin on one Se, it has 1 Al at 2.33 Å, where Cl had 1 Al at 2.12 Å. At a charge of +1, it has 1 Cl at 2.27 Å and 1 Al at 2.43 Å, where Cl had 1 Al at 2.12 Å, and lies 0.3 Å off the site, and one Cl atom has moved 1.2 Å towards the defect's site.", "Formation energy, not settled: 1.52 eV with the Fermi level in mid-gap (0.98 eV at the valence-band top and −1.05 eV at the conduction-band bottom), with chemical potentials, counted from the elements at 0 K, of 0.00 eV for Se and −1.43 eV for Cl, in equilibrium with elemental C, elemental Se, solid AlCl₃ from the Materials Project, solid CH₄ from the Materials Project, solid Al₂S₃ from the Materials Project and solid AlC₂H₇SCl₄. By these energies the crystal can't form from Cl₂ and H₂ at 1000 K and 1 bar (−1.20 eV for Cl and −0.71 eV for H), so, of the growths that its competing phases allow, the one that needs the least of those gases is taken, whether or not it is the best. Where the energy is below zero, the defect would form until it had moved the Fermi level. These energies put the crystal 57 meV per atom above its competing phases of other formulas, so it is taken as level with them, which narrows the chemical potentials' range or fixes them.", "At a charge of −1 the defect can capture a hole from the valence-band top, which frees 2.62 eV. Its luminescence isn't settled, since its levels aren't, so these numbers are only for information. The atoms then move, by 4.1 amu^½ Å in mass-weighted distance, and give 0.59 eV to phonons, so the emission peaks at 2.03 eV. Of that relaxation, 0.15 eV is the correction for the cell's size, mostly for the ions' polarisation beyond it. The motion and its forces are only those within the cell. By the forces that set off that motion, the phonons' mean energy is 59 meV, and so the Huang–Rhys factor is 10. That makes the band 0.44 eV wide at half its height in the cold, and 0.49 eV at 300 K. The two states' parabolas cross 1.7 eV up, which is the classical barrier to capture without light. Any error in HSE06's gap passes into these energies.", "At a charge of +1 at least one starting structure didn't settle, or rearranged the whole cell, and is left out.", "These further numbers aren't settled. Another state at a charge of +1 isn't counted, since the whole cell rearranged. If it is counted, then by r²SCAN+rVV10's own states, at +1, 0 and −1, (+1/0) lies 0.68 eV above the valence-band top.", "The remaining notes are on the crystal's structure and ground state.", "The crystal's relaxation moved far from the starting structure.", "Its volume ends 8% smaller than in the measured structure from which it began. The calculation leaves out thermal and zero-point expansion."]}, "run_times": {"this_property": ["Our DFT code, r²SCAN single point, 2 runs (80 atoms): 9 s (16 k-points) and 35 s (45 k-points) on 16 vCPUs.", "Our DFT code, r²SCAN single point with band energies, 4 runs (80 atoms): from 20 s (3×3×3 k-mesh, bands at 4 k-points) to 49 s (16 k-points, bands at 48 k-points) on 16 vCPUs (Intel Xeon), summing to 2.1 min.", "Our DFT code, HSE06 single point with band energies (80 atoms, 9 k-points, bands at 3 k-points): 4.8 min on 32 vCPUs (Intel Xeon).", "Our DFT code, r²SCAN DFPT Γ-point phonons, permittivity and Born charges with their ground state (80 atoms, 16 k-points, further k-points of its own for the field's response): 2.6 min on 16 vCPUs (AMD EPYC).", "pydefect, finite-size charge corrections, 15 runs: 2 to 3 s each on 4 vCPUs (AMD EPYC), summing to 36 s.", "Its runs, timed or not, include those on the perfect crystal, and any on an element, but not those behind its hull of competing phases."]}}